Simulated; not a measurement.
{"formula": "Mn2IrSi", "space_group": "I-4m2", "property": "magnetic moments under pressure", "method": {"name": "r²SCAN, from cells of slightly less and more volume with the shape and atoms relaxed, at 0 K", "program": "dft", "known_error": "In our tests of r²SCAN on three strongly magnetic metals, the net moment's fall with pressure was within 12% of the measured one in two of them, but three times too small in YFe₂, and in 29 crystals whose d ln m/d ln V was 1 or more, another meta-GGA found no magnetic order in half, and typically differed by a factor of two in the rest."}, "notes": ["r²SCAN can give V, Cr or Mn moments that are too large, or that the real metal lacks, and may then make it far too soft. In one test, on ten metals in which a third or more of the atoms were of those elements and had at least 1 μB, three bulk moduli were 24 to 43% below the measured ones, and the rest within 18%.", "The values leave out spin–orbit coupling.", "The remaining notes are on the crystal's structure and ground state.", "r²SCAN can give a metal moments that are too large, or that the real one lacks, and can choose the wrong order.", "r²SCAN's large moments on Mn made several metals' volumes over 5% too large in our tests."], "caution": "The crystal's structure or ground state is in some doubt; see the notes after the results.", "structure": {"cell": {"a": 3.867, "c": 7.065}, "sites": [["Mn", "2a", 0, 0, 0], ["Mn", "2c", 0, 0.5, 0.25], ["Ir", "2b", 0, 0, 0.5], ["Si", "2d", 0, 0.5, 0.75]], "relaxed_in": "r²SCAN", "starting_structure": "a calculated one from the Alexandria database"}, "values": {"log_moment_slope_with_log_volume": 0.98, "hydrostatic_bulk_modulus_GPa": 163}, "ground_state": {"method": "r²SCAN", "program": "dft", "energy_above_hull_meV_per_atom": 100, "magnetic_order": "antiferromagnetic", "kind_of_order_is_decided_in_this_method": false}, "notes_on_the_results": {"notes": ["With 2% less and more volume (steps of 0.02 in ln V), and the shape and atoms relaxed, in the same magnetic order, the pressure changes by +3.41 and −3.12 GPa, which is a bulk modulus of 163 GPa. Each 1% of volume changes a by 0.30% and c by 0.41%.", "The integral of the spin density's size, which is 1.87 μB per atom, changes by −2.03% when squeezed and by +1.91% when stretched, so d ln m/d ln V is 0.98.", "The remaining notes are on the crystal's structure and ground state.", "The magnetic order is undecided, since the lowest states are too close to rank with confidence.", "In its magnetic order, a distortion strains the crystal by up to 1.9% and shifts atoms by up to 0.05 Å, which is averaged out in the structure that is given."]}, "run_times": {"this_property": ["r²SCAN relaxation in a fixed cell, 7 runs (8 atoms, 882 k-points, spin-polarised): from 17 s (4 steps) to 74 s (5 steps) on 16 vCPUs, summing to 6.1 min."]}}